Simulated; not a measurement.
{"formula": "Rb2HgF8", "space_group": "C2/m", "property": "magnetic ground state among collinear orders", "method": {"name": "r²SCAN", "program": "dft", "known_error": "On insulators without a U in our tests, it told rightly whether a magnet has a net moment or is an antiferromagnet in 124 of 135, missed measured ordered moments by 0.4 μB on average, and gave an order to 9 of 22 that really have none. Its competing phases and elements may have used any of our builds. Put on one zero, their energies agreed within 0.13 meV per atom in nine of ten, but about one magnetic run in fifty ended in another state."}, "notes": ["The moments are spins alone, and a site's is that within a sphere whose radius is about 0.4 of its atom's shortest bond.", "A label such as F1 counts that element's sites, in the structure's order.", "The values with spin–orbit coupling rest on a further run, with no atom moved and the spins started along c. All the others leave it out."], "caution": "Some of these results are doubtful; see the notes after them.", "values": {"magnetic_order": "antiferromagnetic", "kind_of_order_is_decided_in_this_method": true, "net_moment_μB_per_formula_unit": 0.0, "site_moments_μB": {"Hg": [0.58, -0.58], "F1": [0.23, -0.23], "F3": [0.23, -0.23]}, "with_spin_orbit": {"sizes_of_spin_moments_μB": {"Hg": 0.57, "F": {"from": 0.0, "to": 0.23}}}, "without_it_on_the_same_k_points": {"sizes_of_spin_moments_μB": {"Hg": 0.58, "F": {"from": 0.0, "to": 0.23}}}, "list_of_orders": [{"order": "the ground state's order (spins opposed in all of the Hg–Hg pairs at 6.10 Å, half at 6.21 Å and none at 6.97 Å)", "energy_meV_per_magnetic_atom": -2.4}, {"order": "spins opposed in all of the Hg–Hg pairs at 6.10 Å, half at 6.21 Å and all at 6.97 Å", "energy_meV_per_magnetic_atom": -1.6}, {"order": "spins opposed in none of the Hg–Hg pairs at 6.10 Å, none at 6.21 Å and all at 6.97 Å", "energy_meV_per_magnetic_atom": -0.6}, {"order": "spins opposed in none of the Hg–Hg pairs at 6.10 Å, all at 6.21 Å and all at 6.97 Å", "energy_meV_per_magnetic_atom": -0.4}, {"order": "parallel spins", "energy_meV_per_magnetic_atom": 0}]}, "structure": {"cell": {"a": 10.808, "b": 6.105, "c": 6.968, "beta": 117.57}, "sites": [["Rb", "4i", 0.2634, 0, 0.7498], ["Hg", "2a", 0, 0, 0], ["F", "4i", 0.1802, 0, 0.2979], ["F", "4i", 0.4262, 0, 0.4545], ["F", "8j", 0.0807, 0.2395, 0.8802]], "relaxed_in": "r²SCAN", "starting_structure": "a calculated one from the Alexandria database"}, "ground_state": {"method": "r²SCAN", "program": "dft", "energy_above_hull_meV_per_atom": 28}, "notes_on_the_results": {"notes": ["By their coarse meshes of k-points, the list's energies can be several meV off.", "Spins are opposed in all of the Hg–Hg pairs at 6.10 Å and in half at 6.21 Å. The spins form alternating (110) layers, 5.1 Å apart. With its spins parallel, the net moment is 2.00 μB per formula unit, which counts the spin outside the spheres too.", "This is the lowest state found from seven collinear starts. The list's distances and energies, per Hg, are from rougher runs with fewer k-points, on the structure relaxed from parallel spins. With the full k-points, and relaxed only where that promised a gain, this state lies 2.4 meV per Hg below parallel spins. Relaxing this order promised next to no gain, so its structure is the one to which the parallel start relaxed. The list leaves out further states, from +0.3 up.", "At its size, the gap in r²SCAN is typically 20 to 40% too narrow, by our tests, and can be under half the real one."]}}